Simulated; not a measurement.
{"series": "S atoms through openings in graphene", "what_changes": "the opening", "about": "These values are gathered from the members' own records, and the series may have further members that aren't given here. A pair of members is compared in the methods that have both. The methods disagree on it if two put it in opposite orders, each by more than any stated margin, and it's otherwise too close to tell if one is within that margin. Signs are counted likewise. A percentage is null where the mean size is within the margin. Agreement between methods doesn't show that they're right.", "quantities": [{"quantity": "the barrier for one neutral atom to pass through, from where it lands on the upper face (0 where it falls into the opening; a low one can hide a deep trap, as it leaves out the energy to get away), in eV", "methods_and_checks": ["Plane-wave PAW DFT in VASP 6.6.1, on a neutral, free-standing sheet. r²SCAN+rVV10 (in TaS₂ and NbS₂, rev-vdW-DF2) relaxed the minima and paths, which the learned potential PET-MAD-S 1.6 proposed, and the other functionals are single points at its structures. Energies are static, with no zero-point terms. This kind missed its only measured barrier: r²SCAN+rVV10 gives 4.2 eV for H through flat graphene, four times the 1.0 eV that one lab infers for it (Sun et al., arXiv:1912.09220), perhaps of another process. H's binding to graphene is within 3% of a value inferred from its lifetime on graphite, and Si's bond in graphene's vacancy within 4% of its imaged length. Six of seven observed sites or moments are right. The exception is H on h-BN, which is seen on B in a thin film, and here rests unbonded. Nothing is checked for the chalcogenides, or for a barrier at a defect. The search can miss a lower path or minimum. Two random cases that were searched again, harder and from another seed, gave the same within 1 meV, which is too few to say how often. The cell's size is still untested for atoms. The other functionals are at the main one's lattice constant, so part of their spread is strain. In graphene and h-BN, RPBE gains about 0.8 eV for each Å by which the sheet's bonds lengthen in all, which can be most of a low barrier, and rev-vdW-DF2 a third of that. "], "members": [{"member": "a 21.8° tilt boundary of pentagons and heptagons", "note": "In r²SCAN+rVV10 the top lies 4.2 eV over the free atom, so a landed atom leaves the sheet more easily than it passes, unless leaving has as high a barrier, which wasn't calculated. 1 of the proposed minima didn't relax in DFT, and could be lower.", "r²SCAN+rVV10": 5.26, "HSE06+D3(BJ)": 5.48, "rev-vdW-DF2": 4.99, "RPBE+D3(0)": 4.74}, {"member": "a Stone–Wales defect", "note": "In the atom's deepest minimum the rotated bond has turned back, so the defect is gone, which gains the sheet alone 5.3 eV in r²SCAN+rVV10. The lowest path that was found goes by way of that healed sheet, so its top is no barrier for passing through the defect, and neither that nor a binding energy is given."}, {"member": "no defect", "note": "In r²SCAN+rVV10 the top lies 9.0 eV over the free atom, so a landed atom leaves the sheet more easily than it passes, unless leaving has as high a barrier, which wasn't calculated.", "r²SCAN+rVV10": 9.58, "HSE06+D3(BJ)": 9.85, "rev-vdW-DF2": 9.2, "RPBE+D3(0)": 8.9}, {"member": "a single C vacancy", "note": "In r²SCAN+rVV10 the top lies 4.7 eV under the free atom, so the barrier and any rate are only those of moving between two bound sites, and not of getting free. In r²SCAN+rVV10 the opening holds the atom 6.6 eV more tightly than the perfect sheet's face does, so getting away costs more than passing.", "r²SCAN+rVV10": 2.38, "HSE06+D3(BJ)": 2.43, "rev-vdW-DF2": 2.55, "RPBE+D3(0)": 2.78}, {"member": "a single C vacancy whose 3 rim atoms are replaced by N", "note": "In r²SCAN+rVV10 the top lies 0.9 eV over the free atom, so a landed atom leaves the sheet more easily than it passes, unless leaving has as high a barrier, which wasn't calculated.", "r²SCAN+rVV10": 3.05, "HSE06+D3(BJ)": 3.29, "rev-vdW-DF2": 2.94, "RPBE+D3(0)": 2.96}, {"member": "a divacancy", "note": "From above the atom relaxes as far as it does from below, so no barrier was found on the way in. What holds it back is the depth of its minimum. Another drop stopped further out, at a height of 1.2 Å and 1.7 eV higher in r²SCAN+rVV10, and the hop in from there wasn't climbed. In r²SCAN+rVV10 the opening holds the atom 5.5 eV more tightly than the perfect sheet's face does, so getting away costs more than passing.", "r²SCAN+rVV10": 0.0}, {"member": "a divacancy rebuilt as three pentagons and three heptagons", "note": "In r²SCAN+rVV10 the top lies 2.1 eV over the free atom, so a landed atom leaves the sheet more easily than it passes, unless leaving has as high a barrier, which wasn't calculated. In r²SCAN+rVV10 the cell's moment is 0 μB at the upper landing and 2 at the top, so the barrier assumes that the spin changes freely on the way.", "r²SCAN+rVV10": 3.86, "HSE06+D3(BJ)": 4.07, "rev-vdW-DF2": 4.02, "RPBE+D3(0)": 4.12}, {"member": "a divacancy whose 4 rim atoms are replaced by N", "note": "From above the atom relaxes as far as it does from below, so no barrier was found on the way in. What holds it back is the depth of its minimum. Another drop stopped further out, at a height of 1.1 Å and 0.2 eV higher in r²SCAN+rVV10, and the hop in from there wasn't climbed. In r²SCAN+rVV10 the opening holds the atom 1.4 eV more tightly than the perfect sheet's face does, so getting away costs more than passing.", "r²SCAN+rVV10": 0.0}, {"member": "a divacancy whose 4 rim atoms are replaced by N and O in turn", "note": "There is no barrier to give, as no path gave a reliable top."}, {"member": "a divacancy whose 4 rim atoms are replaced by O", "note": "Another proposed path gave no reliable top, and could be lower.", "r²SCAN+rVV10": 1.86, "HSE06+D3(BJ)": 1.92, "rev-vdW-DF2": 1.81, "RPBE+D3(0)": 1.94}, {"member": "a divacancy whose 4 rim atoms each carry one H", "note": "A trap lies on the path, out of which the atom has to climb about 2.5 eV in r²SCAN+rVV10, more than the barrier from above. In r²SCAN+rVV10 the top lies 0.2 eV over the free atom, so a landed atom leaves the sheet more easily than it passes, unless leaving has as high a barrier, which wasn't calculated. In r²SCAN+rVV10 the cell's moment is 0 μB at the upper landing and 2 at the top, so the barrier assumes that the spin changes freely on the way.", "r²SCAN+rVV10": 1.94, "HSE06+D3(BJ)": 1.95, "rev-vdW-DF2": 1.98, "RPBE+D3(0)": 2.2}, {"member": "a trivacancy", "note": "In r²SCAN+rVV10 the top lies 5.6 eV under the free atom, so the barrier and any rate are only those of moving between two bound sites, and not of getting free. The top isn't a saddle, but the lowest point nearby at which the states of 0 and 2 μB cross in r²SCAN+rVV10, so this path changes its total spin there, and no rate is given. Only those two were calculated there. Each functional's energy is the mean of the two, with the weights at which r²SCAN+rVV10's forces cancel, and the top's moments, gaps and charge are those of the state of 2 μB. A second search, with the state of 0 μB begun from the triplet's orbitals so that those two spins could be opposed, lowered the crossing by 0.02 eV on the quicker settings. That state is the one used, and needn't be a pure singlet. In r²SCAN+rVV10 the opening holds the atom 5.4 eV more tightly than the perfect sheet's face does, so getting away costs more than passing. At the top the sheet's bonds are 0.16 Å shorter in all than at the landing. By a fit across our cases, that alone raises RPBE+D3(0)'s value by about 0.1 eV, as the sheet isn't at its own lattice constant, so the spread here isn't that of the fully relaxed methods.", "r²SCAN+rVV10": 0.4, "HSE06+D3(BJ)": 0.42, "rev-vdW-DF2": 0.63, "RPBE+D3(0)": 0.69}, {"member": "a four-atom hole (one C and its three neighbours)", "note": "In r²SCAN+rVV10 the top lies 5.0 eV under the free atom, so the barrier and any rate are only those of moving between two bound sites, and not of getting free. In r²SCAN+rVV10 the opening holds the atom 4.5 eV more tightly than the perfect sheet's face does, so getting away costs more than passing. At the top the sheet's bonds are 0.08 Å shorter in all than at the landing. By a fit across our cases, that alone raises RPBE+D3(0)'s value by about 0.1 eV, as the sheet isn't at its own lattice constant, so the spread here isn't that of the fully relaxed methods.", "r²SCAN+rVV10": 0.06, "HSE06+D3(BJ)": 0.05, "rev-vdW-DF2": 0.1, "RPBE+D3(0)": 0.17}, {"member": "a four-atom hole (one C and its three neighbours) whose 6 rim atoms each carry one H", "note": "There is no barrier to give, as no path gave a reliable top. 1 of the proposed minima didn't relax in DFT, and could be lower."}, {"member": "a six-atom hole (one ring)", "note": "From above the atom relaxes as far as it does from below, so no barrier was found on the way in. What holds it back is the depth of its minimum. In r²SCAN+rVV10 the opening holds the atom 6.7 eV more tightly than the perfect sheet's face does, so getting away costs more than passing.", "r²SCAN+rVV10": 0.0}, {"member": "a six-atom hole (one ring) whose 6 rim atoms are replaced by N", "note": "From above the atom relaxes as far as it does from below, so no barrier was found on the way in. What holds it back is the depth of its minimum. In r²SCAN+rVV10 the opening holds the atom 1.2 eV more tightly than the perfect sheet's face does, so getting away costs more than passing.", "r²SCAN+rVV10": 0.0}, {"member": "a six-atom hole (one ring) whose 6 rim atoms are replaced by O", "note": "In r²SCAN+rVV10 the cell's moment is 0 μB at the upper landing and 2 at the top, so the barrier assumes that the spin changes freely on the way.", "r²SCAN+rVV10": 1.81, "HSE06+D3(BJ)": 1.9, "rev-vdW-DF2": 1.96, "RPBE+D3(0)": 1.95}, {"member": "a six-atom hole (one ring) whose 6 rim atoms each carry one F", "note": "In r²SCAN+rVV10 the top lies 0.3 eV over the free atom, so a landed atom leaves the sheet more easily than it passes, unless leaving has as high a barrier, which wasn't calculated. The path's lowest minima lie under the landing only on the quicker settings. In r²SCAN+rVV10 on the final ones they lie over it.", "r²SCAN+rVV10": 1.59, "HSE06+D3(BJ)": 1.82, "rev-vdW-DF2": 1.33, "RPBE+D3(0)": 1.3}, {"member": "a six-atom hole (one ring) whose 6 rim atoms each carry one H", "note": "A trap lies on the path, out of which the atom has to climb about 1.9 eV in r²SCAN+rVV10, more than the barrier from above.", "r²SCAN+rVV10": 1.21, "HSE06+D3(BJ)": 1.39, "rev-vdW-DF2": 1.13, "RPBE+D3(0)": 1.1}], "agreement": {"margin": 0.1, "all methods": {"on_each_member's_sign": {"agree": 11, "disagree": 0, "too_close_to_tell": 1}, "on_each_pair's_order": {"agree": 61, "disagree": 0, "too_close_to_tell": 5}}, "HSE06+D3(BJ) against r²SCAN+rVV10": {"on_each_member's_sign": {"agree": 11, "disagree": 0, "too_close_to_tell": 1}, "on_each_pair's_order": {"agree": 61, "disagree": 0, "too_close_to_tell": 5}, "mean_difference": 0.131, "mean_absolute_difference_as_percent_of_the_mean_size": 4.8, "mean_absolute_difference_in_changes_between_members_as_percent_of_their_mean_size": 4.5}, "rev-vdW-DF2 against r²SCAN+rVV10": {"on_each_member's_sign": {"agree": 11, "disagree": 0, "too_close_to_tell": 1}, "on_each_pair's_order": {"agree": 63, "disagree": 0, "too_close_to_tell": 3}, "mean_difference": -0.03, "mean_absolute_difference_as_percent_of_the_mean_size": 5.9, "mean_absolute_difference_in_changes_between_members_as_percent_of_their_mean_size": 8.7}, "RPBE+D3(0) against r²SCAN+rVV10": {"on_each_member's_sign": {"agree": 11, "disagree": 0, "too_close_to_tell": 1}, "on_each_pair's_order": {"agree": 64, "disagree": 0, "too_close_to_tell": 2}, "mean_difference": -0.0125, "mean_absolute_difference_as_percent_of_the_mean_size": 9.8, "mean_absolute_difference_in_changes_between_members_as_percent_of_their_mean_size": 14.5}}}, {"quantity": "the atom's binding energy in the deepest minimum that was found at the opening with the sheet's atoms in their places, from the free atom (positive where it binds), in eV", "methods_and_checks": ["Plane-wave PAW DFT in VASP 6.6.1, on a neutral, free-standing sheet. r²SCAN+rVV10 (in TaS₂ and NbS₂, rev-vdW-DF2) relaxed the minima and paths, which the learned potential PET-MAD-S 1.6 proposed, and the other functionals are single points at its structures. Energies are static, with no zero-point terms. This kind missed its only measured barrier: r²SCAN+rVV10 gives 4.2 eV for H through flat graphene, four times the 1.0 eV that one lab infers for it (Sun et al., arXiv:1912.09220), perhaps of another process. H's binding to graphene is within 3% of a value inferred from its lifetime on graphite, and Si's bond in graphene's vacancy within 4% of its imaged length. Six of seven observed sites or moments are right. The exception is H on h-BN, which is seen on B in a thin film, and here rests unbonded. Nothing is checked for the chalcogenides, or for a barrier at a defect. The search can miss a lower path or minimum. Two random cases that were searched again, harder and from another seed, gave the same within 1 meV, which is too few to say how often. The cell's size is still untested for atoms. The other functionals are at the main one's lattice constant, so part of their spread is strain. In graphene and h-BN, RPBE gains about 0.8 eV for each Å by which the sheet's bonds lengthen in all, which can be most of a low barrier, and rev-vdW-DF2 a third of that. "], "members": [{"member": "a 21.8° tilt boundary of pentagons and heptagons", "note": "1 of the proposed minima didn't relax in DFT, and could be lower.", "r²SCAN+rVV10": 1.02, "HSE06+D3(BJ)": 1.0, "rev-vdW-DF2": 1.31, "RPBE+D3(0)": 1.15}, {"member": "no defect", "r²SCAN+rVV10": 0.57, "HSE06+D3(BJ)": 0.53, "rev-vdW-DF2": 0.84, "RPBE+D3(0)": 0.61}, {"member": "a single C vacancy", "r²SCAN+rVV10": 7.13, "HSE06+D3(BJ)": 7.49, "rev-vdW-DF2": 7.16, "RPBE+D3(0)": 6.69}, {"member": "a single C vacancy whose 3 rim atoms are replaced by N", "r²SCAN+rVV10": 2.14, "HSE06+D3(BJ)": 2.18, "rev-vdW-DF2": 2.44, "RPBE+D3(0)": 1.94}, {"member": "a divacancy", "r²SCAN+rVV10": 6.1, "HSE06+D3(BJ)": 6.33, "rev-vdW-DF2": 5.7, "RPBE+D3(0)": 5.06}, {"member": "a divacancy rebuilt as three pentagons and three heptagons", "r²SCAN+rVV10": 1.79, "HSE06+D3(BJ)": 1.92, "rev-vdW-DF2": 1.93, "RPBE+D3(0)": 1.65}, {"member": "a divacancy whose 4 rim atoms are replaced by N", "r²SCAN+rVV10": 1.96, "HSE06+D3(BJ)": 1.79, "rev-vdW-DF2": 2.34, "RPBE+D3(0)": 1.55}, {"member": "a divacancy whose 4 rim atoms are replaced by N and O in turn", "r²SCAN+rVV10": 1.51, "HSE06+D3(BJ)": 1.37, "rev-vdW-DF2": 1.81, "RPBE+D3(0)": 1.48}, {"member": "a divacancy whose 4 rim atoms are replaced by O", "note": "Another proposed path gave no reliable top, and could be lower.", "r²SCAN+rVV10": 1.93, "HSE06+D3(BJ)": 1.95, "rev-vdW-DF2": 2.08, "RPBE+D3(0)": 1.84}, {"member": "a divacancy whose 4 rim atoms each carry one H", "note": "In r²SCAN+rVV10 a minimum with an atom of the sheet out of its place lies 0.54 eV deeper.", "r²SCAN+rVV10": 1.7, "HSE06+D3(BJ)": 1.74, "rev-vdW-DF2": 1.9, "RPBE+D3(0)": 1.71}, {"member": "a trivacancy", "r²SCAN+rVV10": 6.01, "HSE06+D3(BJ)": 6.21, "rev-vdW-DF2": 6.03, "RPBE+D3(0)": 5.44}, {"member": "a four-atom hole (one C and its three neighbours)", "r²SCAN+rVV10": 5.06, "HSE06+D3(BJ)": 5.25, "rev-vdW-DF2": 4.78, "RPBE+D3(0)": 4.14}, {"member": "a four-atom hole (one C and its three neighbours) whose 6 rim atoms each carry one H", "note": "1 of the proposed minima didn't relax in DFT, and could be lower.", "r²SCAN+rVV10": 2.84, "HSE06+D3(BJ)": 2.99, "rev-vdW-DF2": 3.17, "RPBE+D3(0)": 2.88}, {"member": "a six-atom hole (one ring)", "r²SCAN+rVV10": 7.32, "HSE06+D3(BJ)": 7.55, "rev-vdW-DF2": 7.71, "RPBE+D3(0)": 7.37}, {"member": "a six-atom hole (one ring) whose 6 rim atoms are replaced by N", "r²SCAN+rVV10": 1.78, "HSE06+D3(BJ)": 1.51, "rev-vdW-DF2": 2.03, "RPBE+D3(0)": 1.57}, {"member": "a six-atom hole (one ring) whose 6 rim atoms are replaced by O", "r²SCAN+rVV10": 1.82, "HSE06+D3(BJ)": 1.84, "rev-vdW-DF2": 1.96, "RPBE+D3(0)": 1.71}, {"member": "a six-atom hole (one ring) whose 6 rim atoms each carry one F", "r²SCAN+rVV10": 1.24, "HSE06+D3(BJ)": 1.21, "rev-vdW-DF2": 1.45, "RPBE+D3(0)": 1.2}, {"member": "a six-atom hole (one ring) whose 6 rim atoms each carry one H", "note": "In r²SCAN+rVV10 a minimum with an atom of the sheet out of its place lies 0.68 eV deeper.", "r²SCAN+rVV10": 1.47, "HSE06+D3(BJ)": 1.47, "rev-vdW-DF2": 1.69, "RPBE+D3(0)": 1.51}], "agreement": {"margin": 0.1, "all methods": {"on_each_member's_sign": {"agree": 18, "disagree": 0}, "on_each_pair's_order": {"agree": 129, "disagree": 6, "too_close_to_tell": 18}}, "HSE06+D3(BJ) against r²SCAN+rVV10": {"on_each_member's_sign": {"agree": 18, "disagree": 0}, "on_each_pair's_order": {"agree": 138, "disagree": 1, "too_close_to_tell": 14}, "mean_difference": 0.0522, "mean_absolute_difference_as_percent_of_the_mean_size": 4.3, "mean_absolute_difference_in_changes_between_members_as_percent_of_their_mean_size": 7.8}, "rev-vdW-DF2 against r²SCAN+rVV10": {"on_each_member's_sign": {"agree": 18, "disagree": 0}, "on_each_pair's_order": {"agree": 141, "disagree": 0, "too_close_to_tell": 12}, "mean_difference": 0.163, "mean_absolute_difference_as_percent_of_the_mean_size": 8.1, "mean_absolute_difference_in_changes_between_members_as_percent_of_their_mean_size": 9.3}, "RPBE+D3(0) against r²SCAN+rVV10": {"on_each_member's_sign": {"agree": 18, "disagree": 0}, "on_each_pair's_order": {"agree": 134, "disagree": 2, "too_close_to_tell": 17}, "mean_difference": -0.216, "mean_absolute_difference_as_percent_of_the_mean_size": 8.4, "mean_absolute_difference_in_changes_between_members_as_percent_of_their_mean_size": 15.0}}}]}